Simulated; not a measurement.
{"formula": "Ba2Cu2USe5", "space_group": "C2/m", "property": "band gap", "method": {"name": "HSE06, without phonons or spin–orbit coupling", "program": "dft", "known_error": "We have no test on such magnets, and in our tests on four magnetic dioxides of actinides HSE06 missed the measured gap by 0.3 eV on average."}, "notes": ["The least direct gap is taken within one spin.", "Spin–orbit coupling, which is left out, splits a partly filled f shell, and may change this gap markedly.", "Coordinates of k are in the reciprocal axes of the conventional cell.", "The remaining notes are on the crystal's structure and ground state.", "A partly filled 5f shell has several states in r²SCAN, and a calculation can end in one that is up to 0.1 eV per atom above the lowest, with another gap and another ranking of the magnetic orders.", "The ground state's moments on uranium are the spins alone, without the orbital moments that spin–orbit coupling brings. The real moments on uranium, and their order, may be quite different, or they may vanish.", "r²SCAN puts the filled 5f levels of uranium too high and the empty ones too low, so the real gap may be much wider than r²SCAN's.", "r²SCAN+rVV10 can choose the wrong magnetic order, or give one to a crystal that really has none."], "caution": "The crystal's structure or ground state is in some doubt; see the notes after the results.", "values": {"band_gap_eV": 1.42, "gap_type": "between opposite spins", "valence_top_at": "Γ", "conduction_bottom_at": "zone-boundary point k = (1, 0, 0)", "least_direct_gap_eV": 1.52, "least_direct_gap_at": "zone-boundary point k = (1, 0, 0)", "band_gap_with_spin_orbit_eV": null}, "structure": {"cell": {"a": 14.038, "b": 4.226, "c": 9.679, "beta": 115.99}, "sites": [["Ba", "4i", 0.1753, 0, 0.7003], ["Cu", "4i", 0.4478, 0, 0.708], ["U", "2a", 0, 0, 0], ["Se", "2d", 0, 0.5, 0.5], ["Se", "4i", 0.1474, 0, 0.3107], ["Se", "4i", 0.3833, 0, 0.0624]], "relaxed_in": "r²SCAN+rVV10", "starting_structure": "a calculated one from the Materials Project"}, "ground_state": {"method": "r²SCAN+rVV10", "program": "dft", "energy_above_hull_meV_per_atom": 0, "band_gap_eV": 0.47, "band_gap_with_spin_orbit_eV": 0.41, "magnetic_order": "ferromagnetic", "kind_of_order_is_decided_in_this_method": false}, "notes_on_the_results": {"notes": ["The valence top is in the minority spin, and the conduction bottom in the other.", "HSE06 with spin–orbit coupling isn't set up here for magnets. The change that the coupling makes in r²SCAN+rVV10 would leave a gap of 1.36 eV, but what it does to this partly filled shell there needn't hold in HSE06.", "The remaining notes are on the crystal's structure and ground state.", "The magnetic order is undecided, since the states that were compared may fill their orbitals differently."]}, "run_times": {"this_property": ["HSE06 single point with band energies, 2 runs (10 atoms, 30 k-points, bands at 6 k-points, spin-polarised): 8.5 to 33 min each on 16 vCPUs (AMD EPYC).", "PBEsol+U single point, 3 runs (10 atoms, 16 k-points, spin-polarised): 16 to 83 s each on 4 vCPUs (AMD EPYC), summing to 2.3 min.", "PBEsol+U search for the lowest filling of the orbitals (10 atoms, 16 k-points, spin-polarised, light settings): 4.1 min on 4 vCPUs (AMD EPYC).", "Together these used 12 vCPU-hours."]}}